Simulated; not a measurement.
{"formula": "Fe2Co3", "space_group": "R-3m", "property": "magnetic moments under pressure", "method": {"name": "r²SCAN, from cells of slightly less and more volume with the shape and atoms relaxed, at 0 K", "program": "dft", "known_error": "In our tests of r²SCAN on three strongly magnetic metals, the net moment's fall with pressure was within 12% of the measured one in two of them, but three times too small in YFe₂, and in 29 crystals whose d ln m/d ln V was 1 or more, another meta-GGA found no magnetic order in half, and typically differed by a factor of two in the rest."}, "notes": ["The remaining notes are on the crystal's structure and ground state.", "r²SCAN puts the magnetic metals Cr, Fe and Co too low in energy beside many of their compounds, so one that has been made can seem unstable, most of all where that element is among its competing phases.", "r²SCAN can give a metal moments that are too large, or that the real one lacks, and can choose the wrong order."], "caution": "The crystal's structure or ground state is in some doubt; see the notes after the results.", "values": {"log_moment_slope_with_log_volume": 0.4, "hydrostatic_bulk_modulus_GPa": 199}, "structure": {"cell": {"a": 3.995, "c": 12.273}, "sites": [["Fe", "6c", 0, 0, 0.3993], ["Co", "3a", 0, 0, 0], ["Co", "6c", 0, 0, 0.2009]], "relaxed_in": "r²SCAN", "starting_structure": "a calculated one from the Alexandria database"}, "ground_state": {"method": "r²SCAN", "program": "dft", "energy_above_hull_meV_per_atom": 28, "magnetic_order": "ferromagnetic"}, "notes_on_the_results": {"notes": ["With 2% less and more volume (steps of 0.02 in ln V), and the shape and atoms relaxed, in the same magnetic order, the pressure changes by +4.14 and −3.82 GPa, which is a bulk modulus of 199 GPa. Each 1% of volume changes a by 0.34% and c by 0.33%.", "The integral of the spin density's size, which is 2.55 μB per atom, changes by −0.83% when squeezed and by +0.77% when stretched, so d ln m/d ln V is 0.40. The net moment changes by −0.079 and +0.067 μB per formula unit.", "The remaining notes are on the crystal's structure and ground state.", "Another structure of this formula, one from Alexandria in space group I4/mmm, lies 28 meV per atom below the crystal."]}, "run_times": {"this_property": ["r²SCAN relaxation in a fixed cell, 5 runs (5 atoms, 1,600 k-points, spin-polarised): from 9 s (2 steps) to 16 s (3 steps) on 16 vCPUs (AMD EPYC), summing to 60 s."]}}